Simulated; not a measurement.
{"formula": "Hg2CdO2(SeO4)", "space_group": "P-1", "property": "band gap", "method": {"name": "HSE06, without phonons or spin–orbit coupling, but for the values that name the coupling", "program": "dft", "known_error": "In our tests on 31 oxides and halides of Zn, Cd, Ga, In, Ge, Sn or Sb, HSE06's gap was nearly always narrower than the measured one, by 0.55 eV on average."}, "notes": ["The change that spin–orbit coupling makes to the gap is from HSE06 made self-consistent with it.", "Coordinates of k are in the reciprocal axes of the conventional cell."], "values": {"band_gap_eV": 2.68, "gap_type": "indirect", "valence_top_at": "zone-boundary point k = (0, 0, 0.5)", "conduction_bottom_at": "Γ", "least_direct_gap_eV": 2.75, "least_direct_gap_at": "Γ", "band_gap_with_spin_orbit_eV": 2.69, "least_direct_gap_with_spin_orbit_eV": 2.76}, "structure": {"cell": {"a": 6.917, "b": 7.197, "c": 7.535, "alpha": 74.8, "beta": 68.01, "gamma": 64.23}, "sites": [["Hg", "2i", 0.1555, 0.3569, 0.2951], ["Hg", "2i", 0.3421, 0.6407, 0.7048], ["Cd", "2i", 0.3336, 0.1364, 0.7119], ["Se", "2i", 0.2026, 0.8683, 0.185], ["O", "2i", 0.0595, 0.0735, 0.6707], ["O", "2i", 0.1505, 0.4784, 0.7403], ["O", "2i", 0.2249, 0.081, 0.0437], ["O", "2i", 0.2746, 0.6776, 0.0651], ["O", "2i", 0.3644, 0.793, 0.3261], ["O", "2i", 0.4493, 0.1989, 0.3628]], "relaxed_in": "r²SCAN", "starting_structure": "a measured one from the Crystallography Open Database"}, "ground_state": {"method": "r²SCAN", "program": "dft", "energy_above_hull_meV_per_atom": 0, "band_gap_eV": 1.56, "band_gap_with_spin_orbit_eV": 1.57, "magnetic_order": "none"}, "run_times": {"this_property": ["HSE06 single point with band energies, 2 runs (20 atoms): 31 s (12 k-points, bands at 1 k-point) and 59 s (36 k-points, bands at 5 k-points) on 16 vCPUs (AMD EPYC).", "HSE06+SOC single point with band energies (20 atoms, 12 k-points, bands at 1 k-point): 1.8 min on 32 vCPUs (AMD EPYC).", "Together these used 81 vCPU-minutes."]}}